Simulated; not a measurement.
{"formula": "LaNiCuAl2", "space_group": "P4/nmm", "property": "orbital make-up of the electronic states", "method": {"name": "r²SCAN, with Löwdin's projections of the states", "program": "our DFT code", "known_error": "In our tests on 61 crystals, our DFT code and VASP agreed within 0.05 eV on a centre and 1 point on a share nine times in ten, but another choice of orbitals often changes a share by 10 to 60% of itself, and typically moves a centre by 0.1 eV, or by 0.3 for an early metal's d and 0.7 for a metal's p."}, "notes": ["Our DFT code projects the states on free atoms' orbitals, made orthogonal by Löwdin's method, and our own script averages over energy, so counts and shares are approximate.", "A shell's centre is the mean energy of the middle 80% of its filled states, over all its element's atoms, and its marks are the means around their 10% and 90% points. Its count includes its share of the bonds, so a formally empty shell has one too.", "Energies are from the Fermi level, and states are counted down to −12 eV, or −17 for La 5d and Al 3p. A shell may have gaps between its marks, so its centre is a mean and needn't be a level. Weight in a distant band can pull a mark far out, and the centre too.", "Densities of states are of both spins, and are converged to about 5%, except beside narrow peaks and in dips. Those at the Fermi level are averaged over about 0.1 eV, so beside a steep edge they take in its tail.", "The rest of the states lies in shells that aren't named, such as most elements' outer s, or in no orbital, as between the atoms. Most metals' empty p shells aren't projected on, so their neighbours' counts and shares take in part of that weight.", "The d shell of La is wide enough to take in part of the neighbours' states, so its weight in the filled states and at the Fermi level can be too high.", "The f shell of La is empty in the free atom, so its count is mixed in from other states, and its weight in the filled states and at the Fermi level depends much on the projection."], "values": {"filled_shells": {"La 5d": {"electrons_per_atom": 2.3, "centre_eV": -2.25, "lower_mark_eV": -5.8, "upper_mark_eV": -0.2}, "La 4f": {"electrons_per_atom": 0.2, "centre_eV": -1.6, "lower_mark_eV": -4.0, "upper_mark_eV": -0.2}, "Ni 3d": {"electrons_per_atom": 8.9, "centre_eV": -1.81, "lower_mark_eV": -2.6, "upper_mark_eV": -1.0}, "Cu 3d": {"electrons_per_atom": 9.7, "centre_eV": -3.33, "lower_mark_eV": -4.0, "upper_mark_eV": -2.6}, "Al 3p": {"electrons_per_atom": 2.3, "centre_eV": -2.52, "lower_mark_eV": -7.1, "upper_mark_eV": -0.3}}, "states_at_the_fermi_level_per_eV_per_atom": 0.84, "mean_states_per_eV_per_atom_in_ranges_from_the_fermi_level": {"−1.5 to 0 eV": 0.72, "−0.3 to 0 eV": 0.85, "0 to 0.3 eV": 0.7, "0 to 1.5 eV": 0.45}, "shares_at_the_fermi_level_percent": {"Al 3p": 40, "La 5d": 28, "Ni 3d": 15, "Cu 3d": 4, "La 4f": 2, "the rest": 11}, "states_at_the_fermi_level_per_eV_per_atom_of_its_element": {"La 5d": 1.17, "La 4f": 0.099, "Ni 3d": 0.62, "Cu 3d": 0.15, "Al 3p": 0.84}}, "structure": {"origin_choice": 2, "cell": {"a": 4.277, "c": 9.939}, "sites": [["La", "2c", 0.25, 0.25, 0.2497], ["Ni", "2c", 0.25, 0.25, 0.6266], ["Cu", "2a", 0.75, 0.25, 0], ["Al", "2b", 0.75, 0.25, 0.5], ["Al", "2c", 0.25, 0.25, 0.8716]], "relaxed_in": "r²SCAN", "starting_structure": "a calculated one from the Open Quantum Materials Database"}, "ground_state": {"method": "r²SCAN", "program": "our DFT code", "energy_above_hull_meV_per_atom": 77, "magnetic_order": "none"}, "notes_on_the_results": {"notes": ["Within 1.5 eV of the Fermi level the density of states, per eV and atom and averaged over about 0.1 eV, is highest (1.61) at the lower end of that range. Within 1.5 eV of the Fermi level it is lowest (0.24) at the upper end of that range."]}, "run_times": {"this_property": ["Our DFT code, r²SCAN single point with density of states (10 atoms, 256 k-points, 1,575-point k-mesh for the density of states): 16 s on 16 vCPUs (AMD EPYC)."]}}